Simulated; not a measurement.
{"formula": "La3YO6", "space_group": "R-3", "property": "point defect", "of": {"defect": "La vacancy"}, "method": {"name": "r²SCAN supercell at one k-point, searched from several starting structures in PBEsol, corrected for its size, and set against HSE06's band edges", "program": "VASP 6.6.1, with our DFT code for the band edges and the permittivity, and pydefect 0.10.1 for the correction", "known_error": "This sort of defect wasn't checked systematically, but donors' levels deeper than 0.1 eV were 0.4 eV from measured ones on average, and anion vacancies' 0.6 eV, and localised holes were up to 0.8 eV too deep; formation energies were 0.5 eV off for Schottky and Frenkel pairs, nearly all in halides, and a like calculation of neutral oxygen vacancies was 0.8 eV off."}, "notes": ["Charges from +3 to −3 were calculated, in a supercell of 60 atoms whose images lie 10.1 Å apart. There, at one mean-value k-point, away from Γ, VASP relaxed 59 defect structures with PBEsol, and then, with r²SCAN, the best at each charge that the defect held. A relaxation stops, often at its first step in the second functional, once it is predicted to gain under 4 meV more in the first or 8 meV in the second, and that gain is counted. One that runs out of steps may have up to 50 meV left. The size correction (after Kumagai and Oba) uses a static permittivity of 14.9 to 16.6 by axis.", "The remaining notes are on the crystal's structure and ground state.", "The gap in r²SCAN is typically 20 to 30% too narrow, by our tests."], "caution": "Some of these results are doubtful; see the notes after them.", "structure": {"cell": {"a": 10.145, "c": 11.787}, "sites": [["La", "18f", 0.0384, 0.2661, 0.2089], ["Y", "3a", 0, 0, 0], ["Y", "3b", 0, 0, 0.5], ["O", "18f", 0.0274, 0.1845, 0.8776], ["O", "18f", 0.0303, 0.2121, 0.4056]], "relaxed_in": "r²SCAN", "starting_structure": "a calculated one from the Alexandria database"}, "values": {"host_band_gap_eV": 5.38, "stable_charges": null, "transition_levels": [{"charges": "+1/-2", "above_valence_band_eV": null, "below_conduction_band_eV": null}, {"charges": "-2/-3", "above_valence_band_eV": 1.73, "below_conduction_band_eV": 3.65, "kind": "hole localised at the defect"}], "formation_energy_with_fermi_level_at_valence_band_top_eV": {"+1": 4.43, "-1": 6.93, "-2": 8.0, "-3": 9.73}, "formation_energy_with_fermi_level_in_mid_gap_eV": 1.65, "growth_for_these_energies": {"favours_the_defect": "most", "chemical_potentials_from_elements_at_0_K_eV": {"La": -7.56}, "in_equilibrium_with": ["O₂ gas at 1000 K and 1 bar", "solid La₂O₃ from the Materials Project"]}, "opposite_growth": {"chemical_potentials_from_elements_at_0_K_eV": {"La": 0.0}, "in_equilibrium_with": ["elemental La"], "adds_to_formation_energy_eV": 7.56}, "unpaired_electrons": {"+1": 0, "-2": 1, "-3": 0}, "capture_of_a_carrier": {"charge_before": -2, "captures": "electron", "zero_phonon_line_eV": 3.65, "relaxation_energy_eV": 1.19, "mean_phonon_energy_meV": 44, "huang_rhys_factor": 27.2, "classical_barrier_to_nonradiative_capture_eV": 1.28, "emission_peak_if_radiative_eV": 2.46, "emission_width_at_300_K_eV": 0.65}}, "ground_state": {"method": "r²SCAN", "program": "our DFT code", "energy_above_hull_meV_per_atom": 4, "magnetic_order": "none"}, "notes_on_the_results": {"notes": ["Aligned by the mean electrostatic potential, HSE06's valence-band top lies 0.69 eV below r²SCAN's, and its conduction-band bottom 0.36 eV above r²SCAN's, whose gap is 4.34 eV with the supercell's settings. Unless it is said below, a deep level stays put while those edges move, so its depth changes by that edge's shift.", "The charges' crossing (+1/−3) lies 1.33 eV above the valence-band top. At the level (−2/−3) the hole is localised on a single O (one with 2 La and 1 Y neighbours). Its energy is taken from the orbital that it empties, in the distorted cell with that orbital filled, since r²SCAN would spread it out, and moves with the valence-band top from r²SCAN to HSE06.", "At a charge of −3, its 6 nearest O (at first 2.37 to 2.52 Å away) move by 0.2 to 0.5 Å outwards. At a charge of +1, one O atom nearby moves 2.3 Å, into the empty site, and then has 2 O at 1.47 to 1.51 Å. At a charge of −2 the defect has the localised hole. 70% of its orbital is on one O, with 13% on another O nearby. The first O's bond to Y, of 2.19 Å, lengthens by 0.11 Å, and its 2 bonds to La, of 2.32 Å, lengthen by between 0.12 and 0.16 Å.", "At a charge of −1 it or the atoms near it can rearrange, but the best such structure that was found misses being stable by 0.12 eV where it comes nearest: one O atom nearby moves 3.0 Å, into the empty site, and then has 1 O at 1.53 Å.", "These energies put the crystal 4 meV per atom above its competing phases of other formulas, which is within the functional's error, so it is taken as level with them, which narrows the chemical potentials' range or fixes them.", "At a charge of −2 the defect can capture an electron from the conduction-band bottom, which frees 3.65 eV. The atoms then move, by 3.3 amu^½ Å in mass-weighted distance, and give 1.19 eV to phonons, so the emission peaks at 2.46 eV. Of that relaxation, 0.40 eV is the correction for the cell's size, mostly for the ions' polarisation beyond it. The motion and its forces are only those within the cell. By the forces that set off that motion, the phonons' mean energy is 44 meV, and so the Huang–Rhys factor is 27. That makes the band 0.54 eV wide at half its height in the cold, and 0.65 eV at 300 K. The two states' parabolas cross 1.3 eV up, which is the classical barrier to capture without light. Any error in HSE06's gap passes into these energies. Stiff modes rule the phonons' mean energy, so the Huang–Rhys factor is a lower bound. In our tests in GaN, this method's emission peaks were 0.15 to 0.9 eV too low.", "At a charge of 0 at least one starting structure didn't settle, or rearranged the whole cell, and is left out. At a charge of −1 or above, the vacancy's holes can bond the anions around it in many ways. So further starting structures brought those anions together, or moved one towards the empty site. The most promising new structures, if any, were also relaxed in r²SCAN, and count where it finds them clearly lower. A still lower one isn't ruled out. Much of the conduction-band bottom lies on La, whose 4f levels r²SCAN misplaces, so the defect's levels are less sure than usual.", "These further numbers aren't settled. States at a charge of +3 and +2 aren't counted, since this method can't put a further, loosely held hole on the same footing as the trapped first one. If they are counted, then by r²SCAN's own states, at +3, +2, +1, 0, −1, −2 and −3, without the trapped one, (+3/+2) lies 0.44 eV above the valence-band top, and (+2/+1) lies 0.83 eV above the valence-band top.", "A separate search, for the crystal's neutral vacancies, which our DFT code relaxed from a learned potential's guesses, found this defect lower, with a formation energy at the valence-band top of 5.18 eV at a charge of 0. So which charges are stable isn't settled, nor is any level or energy that this undercuts. With the Fermi level at the valence-band top, Y on La's site and a distant vacancy of Y together cost 1.4 eV less, so there this vacancy may turn into such a pair. By this method a hole also traps itself in the perfect crystal, by 0.47 eV, so no more than the rest of its depth binds it to the defect.", "These numbers aren't settled, and are only for information. The charges that came out stable are +1, −2 and −3. With the Fermi level at the valence-band top, the formation energy came out at 6.06 eV at a charge of 0. Counted from the valence-band top, the runs put the level (+1/−2) at 1.19 eV.", "O₂ is taken as no richer than at 1000 K and 1 bar, and all else is at 0 K. With the Fermi level less than 2.14 eV below the conduction-band bottom its energy is below zero, so it would form until it had pushed the Fermi level back.", "The size correction reaches 2.0 eV, so the energy at a charge of −3 is less sure. Only the nearest neighbours are listed, so longer bonds may be left out. HSE06 often makes so wide a gap too narrow, by a few tenths of an eV or, in the widest, by over 2 eV, so levels may lie further from one edge or both than is given, and one just inside the true gap may be missed. The edges' error also passes into the formation energies of charged states, and of those with a shallow or localised carrier.", "The remaining notes are on the crystal's structure and ground state.", "Learned potentials relaxed some other structures of this formula and put them higher, and DFT didn't calculate them, so one may still be lower."]}, "run_times": {"this_property": ["Our DFT code, r²SCAN single point (20 atoms, 32 k-points): 11 s on 4 vCPUs (Intel Xeon 6975P-C).", "Our DFT code, HSE06 single point with band energies (20 atoms, 3×3×3 k-mesh, bands at 1 k-point): 72 s on 16 vCPUs (AMD EPYC).", "Our DFT code, r²SCAN single point with band energies (20 atoms, 54 k-points, bands at 4 k-points): 6 s on 16 vCPUs (AMD EPYC).", "Our DFT code, r²SCAN DFPT Γ-point phonons, permittivity and Born charges with their ground state (20 atoms, 32 k-points, further k-points of its own for the field's response): 32 s on 16 vCPUs (AMD EPYC).", "pydefect, finite-size charge corrections, 72 runs: 1 to 5 s each on 4 vCPUs (AMD EPYC), summing to 2.6 min.", "Its runs, timed or not, include those on the perfect crystal, and any on an element, but not those behind its hull of competing phases."]}}